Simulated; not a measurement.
{"formula": "CaFeSnF6", "space_group": "P4_2nm", "property": "relaxed structure and formation energy", "method": {"name": "r²SCAN+U (U = 2.5 eV on Fe)", "program": "dft", "known_error": "On oxides and halides with a U in our tests, it missed measured formation enthalpies by 0.03 eV per atom and volumes by 1% on average. Its competing phases and elements may have used one too. Put on one zero, their energies agreed within 0.13 meV per atom in nine of ten, but about one magnetic run in fifty ended in another state."}, "notes": ["A learned potential took the relaxation's first steps, and DFT finished it. No distortion of lower symmetry was looked for, except any that an order of spins or orbitals brings, so the crystal may be unstable against one.", "The values with spin–orbit coupling rest on a further run, with no atom moved and the spins started along c. All the others leave it out.", "The hull is built from a list of measured and predicted phases of these elements, in the same method. Most of those were relaxed by a learned potential and then loosely by DFT, which in a few left the potential's cell as it was.", "The energies of the metals with a U, and of O₂, F₂ and Cl₂, each have a shift that is fitted to measured formation enthalpies.", "In our tests on fluorides of Cr and Co, the method favoured the metal's higher valence by about 0.2 eV per metal atom, which bears on the energy above the hull.", "A label such as F1 counts that element's sites, in the structure's order.", "The formation energy is relative to fcc Ca, Fe's fitted energy, grey Sn and F₂'s fitted energy.", "Our list of phases has no other structure of this formula, so none was compared.", "In our tests on five chlorides and bromides, the gap in r²SCAN with a U was up to 1.5 eV too narrow. We have tested no fluoride, whose gap may be several eV too narrow.", "r²SCAN+U can choose the wrong magnetic order, or give one to a crystal that really has none."], "caution": "Some of these results are doubtful; see the notes after them.", "structure": {"cell": {"a": 5.165, "c": 10.591}, "sites": [["Ca", "2a", 0, 0, 0], ["Fe", "2a", 0, 0, 0.3359], ["Sn", "2a", 0, 0, 0.664], ["F", "4c", 0.179, 0.179, 0.1745], ["F", "4c", 0.1874, 0.1874, 0.5014], ["F", "4c", 0.2331, 0.2331, 0.8604]], "relaxed_in": "r²SCAN+U (U = 2.5 eV on Fe)", "before_relaxation": {"source": "a calculated one from the Alexandria database", "space_group": "P4_2nm", "cell": {"a": 5.217, "c": 10.684}, "sites": [["Ca", "2a", 0, 0, 0], ["Fe", "2a", 0, 0, 0.3354], ["Sn", "2a", 0, 0, 0.6655], ["F", "4c", 0.1794, 0.1794, 0.1754], ["F", "4c", 0.19, 0.19, 0.4932], ["F", "4c", 0.2241, 0.2241, 0.8504]]}}, "values": {"formation_energy_eV_per_atom": -2.974, "energy_above_hull_meV_per_atom": 102, "band_gap_eV": 3.46, "gap_is_direct": false, "least_direct_gap_eV": 3.55, "density_g_per_cm3": 3.86, "volume_Å3_per_atom": 15.7, "magnetic_order": "ferromagnetic", "kind_of_order_is_decided_in_this_method": false, "net_moment_μB_per_formula_unit": 4.0, "formation_energy_with_spin_orbit_eV_per_atom": -2.969, "band_gap_with_spin_orbit_eV": 3.42, "dimensions_of_bonding": 3, "is_polar": true, "nearest_neighbours_Å": {"Fe–F": 1.97, "Sn–F": 2.2, "Ca–F": 2.26}, "neighbours": {"Ca": "6 F (4 at 2.26 and 2 at 2.28 Å) [CaF₆ octahedron, angles 71 to 98°]", "Fe": "6 F (2 at 1.97, 2 at 2.15 and 2 at 2.22 Å) [FeF₆ octahedron, uneven bonds, angles 75 to 105°]", "Sn": "6 F (2 at 2.20, 2 at 2.35 and 2 at 2.69 Å)", "F1": "1 Fe at 2.15 Å, 1 Ca at 2.26 Å and 1 Sn at 2.35 Å", "F2": "1 Sn at 2.20 Å, 1 Fe at 2.22 Å and 1 Ca at 2.28 Å", "F3": "1 Fe at 1.97 Å, 1 Ca at 2.26 Å and 1 Sn at 2.69 Å"}, "shortest_distances_of_other_pairs_Å": {"Fe–Sn": 3.48, "Ca–Fe": 3.56, "Ca–Sn": 3.56}, "lowest_mixture_of_other_formulas": [{"formula": "CaSn2F6", "space_group": "P-1", "share_of_atoms": 0.5, "formation_energy_eV_per_atom": -3.04, "structure_is_from": "the Materials Project"}, {"formula": "FeF2", "space_group": "P4_2/mnm", "share_of_atoms": 0.333, "formation_energy_eV_per_atom": -2.537, "structure_is_from": "the Materials Project"}, {"formula": "CaF2", "space_group": "Fm-3m", "share_of_atoms": 0.167, "formation_energy_eV_per_atom": -4.259, "structure_is_from": "the Materials Project"}], "energy_above_that_mixture_meV_per_atom": 102}, "notes_on_the_results": {"notes": ["The lowest orders that were compared lie within 1 meV per magnetic atom of each other, so in this method the crystal would order only below about 10 K, if at all, unless other pairs of spins couple more strongly.", "Through its 6 F, Ca shares edges with 1 Fe and 1 Sn, and corners with 4 Fe and 4 Sn. Through its 6 F, Fe shares edges with 1 Ca and 1 Sn, and corners with 4 Ca and 4 Sn. Through its 6 F, Sn shares edges with 1 Ca and 1 Fe, and corners with 4 Ca and 4 Fe.", "The magnetic order is undecided, since the lowest states are too close to rank with confidence.", "Occupations of the d shells' natural orbitals, out of 1 for each spin, with U = 2.5 eV on Fe: Fe, majority 1.00 × 4, 0.99 and minority 0.99, 0.10, 0.05, 0.04, 0.03.", "The electrons with a U may settle in several states, and this is the lowest that a search found in this cell.", "The band gap is indirect, from Γ to R. Both edges of the gap belong to the minority spin. The least direct gap within one spin lies at R."]}, "run_times": {"relaxation_and_ground_state": ["The learned potential PET-OMat, first guess at the structure, which DFT may not use (18 atoms): 7 s on 4 vCPUs (AMD EPYC).", "r²SCAN+U single point, 10 runs (18 atoms): from 13 s (16 k-points, spin-polarised, light settings) to 48 s (128 k-points, spin-polarised) on 4 vCPUs (AMD EPYC), summing to 4.4 min.", "r²SCAN+U single point, 6 runs (spin-polarised): from 15 s to 25 s (both of those: 36 atoms, 32 k-points, light settings) on 16 vCPUs (AMD EPYC), summing to 2.0 min.", "r²SCAN+U search for the lowest filling of the orbitals, 2 runs (18 atoms, 8 k-points, spin-polarised, light settings): 14 to 56 s each on 4 vCPUs (AMD EPYC).", "r²SCAN+U relaxation (18 atoms, 75 k-points, spin-polarised, 8 steps): 29 s on 16 vCPUs (AMD EPYC).", "r²SCAN+U single point with band energies, 4 runs (18 atoms, 128 k-points, spin-polarised): from 21 s (bands at 16 k-points) to 29 s (bands at 43 k-points) on 16 vCPUs (AMD EPYC), summing to 92 s.", "r²SCAN+U single point with band energies (18 atoms, 32 k-points, bands at 17 k-points, spin-polarised): 34 s on 4 vCPUs (AMD EPYC).", "r²SCAN+U+SOC single point with band energies (18 atoms, 32 k-points, bands at 17 k-points): 76 s on 16 vCPUs (AMD EPYC).", "Together these used 1.8 vCPU-hours."]}}